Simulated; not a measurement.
{"formula": "YSb", "space_group": "Pm-3m", "property": "Bader charges", "method": {"name": "r²SCAN+rVV10, with Bader's analysis of the density", "program": "our DFT code", "known_error": "In our tests on over 100 crystals, our DFT code's and VASP's mean charges of an element differed by 0.01 e in the median, and by about 0.3 e at most, in perchlorates, where our DFT code's match a calculation with all the electrons."}, "notes": ["A Bader charge is not an oxidation state: in a salt it's usually smaller, and in an alloy it also counts how the atoms share the space.", "Our own script averages the atoms' charges, and gives any maximum of the density on a bond between two like atoms of a non-metal or metalloid to those atoms.", "Electrons between the atoms, as in an electride, count as an atom's unless the density has a maximum there.", "The values leave out spin–orbit coupling."], "values": {"mean_charges_e": {"Y": 1.61, "Sb": -1.61}, "mean_basin_volumes_Å3": {"Y": 17.4, "Sb": 36.8}}, "structure": {"cell": {"a": 3.785}, "sites": [["Y", "1a", 0, 0, 0], ["Sb", "1b", 0.5, 0.5, 0.5]], "relaxed_in": "r²SCAN+rVV10", "starting_structure": "a calculated one from the Open Quantum Materials Database"}, "ground_state": {"method": "r²SCAN+rVV10", "program": "our DFT code", "energy_above_hull_meV_per_atom": 438, "magnetic_order": "none"}, "notes_on_the_results": {"notes": ["The remaining notes are on the crystal's structure and ground state.", "The crystal lies 438 meV per atom above another structure of this formula, a measured one (COD 1539216) in space group Fm-3m."]}, "run_times": {"this_property": ["Our DFT code, r²SCAN+rVV10 single point with Bader charges (2 atoms, 4,000 k-points): 5 s on 4 vCPUs (AMD EPYC)."]}}